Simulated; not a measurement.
{"formula": "K3NaTl4Br8", "space_group": "R-3m", "property": "effective masses", "method": {"name": "r²SCAN+rVV10 without spin–orbit coupling or phonons, as the bare bands' conductivity masses, averaged over each edge's carriers at 300 K", "program": "The DFT code and BoltzTraP2 26.3.1", "known_error": "Without spin–orbit coupling, masses in compounds of Tl, Pb, Bi, Po or At can be far off, and in our tests on two lead chalcogenides were about four times the measured ones or more."}, "notes": ["A carrier's mass is the harmonic mean over directions.", "The distance to the next band is the least at one k-point, among the states within 0.1 eV of the edge.", "Spin–orbit coupling on its heavy atoms can change the masses markedly.", "The calculated cell is nearly 4 copies of a smaller one. That folds the bands, so the next band can be the same one, brought from another wavevector.", "The remaining notes are on the crystal's structure and ground state.", "Without spin–orbit coupling, the gap in r²SCAN+rVV10 of a halide of Tl or Pb is typically about 10% too narrow.", "With spin–orbit coupling a gap in r²SCAN+rVV10 is usually too narrow, so it needn't be nearer the real one than the gap without."], "values": {"electron_mass_mₑ": 0.45, "electron_masses_by_direction_mₑ": {"in the ab plane": 0.39, "along c": 0.64}, "electron_density_of_states_mass_mₑ": 0.46, "effective_density_of_conduction_states_at_300_K_per_cm3": 7.7e+18, "distance_to_the_next_conduction_band_eV": 0.35, "hole_mass_mₑ": 1.2, "hole_masses_by_direction_mₑ": {"in the ab plane": 2.1, "along c": 0.63}, "hole_density_of_states_mass_mₑ": 1.3, "effective_density_of_valence_states_at_300_K_per_cm3": 3.6e+19, "distance_to_the_next_valence_band_eV": 0.12}, "structure": {"cell": {"a": 9.127, "c": 22.898}, "sites": [["K", "9d", 0.5, 0, 0.5], ["Na", "3b", 0, 0, 0.5], ["Tl", "3a", 0, 0, 0], ["Tl", "9e", 0.5, 0, 0], ["Br", "6c", 0, 0, 0.2474], ["Br", "18h", 0.1606, 0.8394, 0.5779]], "relaxed_in": "r²SCAN+rVV10", "starting_structure": "a calculated one from the Alexandria database"}, "ground_state": {"method": "r²SCAN+rVV10", "program": "dft", "energy_above_hull_meV_per_atom": 30, "magnetic_order": "none"}, "run_times": {"this_property": ["r²SCAN+rVV10 single point with band energies, 6 runs (16 atoms, 16 k-points): from 5 s (bands at 17 k-points) to 40 s (bands at 320 k-points) on 16 vCPUs, summing to 2.1 min.", "BoltzTraP2, band interpolation and Boltzmann transport (16 atoms, 7 bands, 307 irreducible k-points): 6 s on 4 vCPUs (AMD EPYC).", "Together these used 34 vCPU-minutes."]}}